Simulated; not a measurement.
{"formula": "AgFeCr2O8", "space_group": "P-3m1", "property": "phonon spectrum", "method": {"name": "harmonic phonons by finite displacements in r²SCAN+U", "program": "Our DFT code for the forces and phonopy 4.13 for the interpolation, with our own scripts for the force constants and sums", "known_error": "In our tests of r²SCAN, 11 of 136 crystals with a measured structure had an imaginary mode, and in 7 crystals whose lowest mode was at 20i to 73i cm⁻¹, VASP's lay within 9 cm⁻¹ of it."}, "notes": ["The force constants are from frozen waves at 4 distinct wavevectors, on a superlattice that is at least 10 Å across.", "The LO–TO splitting is from Born charges and ε∞ found by perturbation theory in our DFT code with PBEsol+U, on the crystal as relaxed in PBEsol+U, with a U of 2.8 eV on Cr and 3.5 eV on Fe, so the longitudinal modes and the highest frequency are less sure than the rest.", "The zone's boundary is listed only where a wave doubles the cell.", "The dispersion's lines are in the reciprocal axes of the conventional cell, and run from Γ up to the wave that doubles the primitive cell. A point with * is interpolated, which is least sure for the lowest branches, and can make a real mode imaginary. At ζ = 0 the longitudinal modes have their shift for that direction.", "A negative frequency is an imaginary one.", "The remaining notes are on the crystal's structure and ground state.", "In our tests on oxides, the gap in r²SCAN with a U missed measured ones by 0.5 eV on average, and was about as often too wide as too narrow.", "r²SCAN+U can choose the wrong magnetic order, or give one to a crystal that really has none."], "caution": "Some of these results are doubtful; see the notes after them.", "values": {"has_imaginary_modes": true, "most_imaginary_frequency_cm-1": -80, "most_imaginary_at": "Γ", "highest_frequency_cm-1": 1036, "optical_frequencies_at_gamma_cm-1": [-80, -80, 45, 70, 70, 114, 114, 124, 131, 160, 160, 198, 214, 214, 292, 331, 331, 354, 354, 372, 385, 400, 400, 410, 410, 786, 786, 820, 820, 912, 948, 1007, 1024], "frequencies_at_zone_boundary_cm-1": {"M": [-76, 49, 49, 62, 82, 114, 116, 118, 128, 130, 173, 174, 178, 210, 213, 230, 246, 285, 300, 314, 323, 342, 366, 377, 380, 402, 414, 425, 791, 822, 845, 898, 916, 1002, 1007, 1012], "A": [-52, -52, 45, 46, 46, 70, 70, 83, 109, 109, 115, 124, 137, 137, 193, 225, 225, 319, 322, 322, 362, 362, 385, 385, 392, 393, 421, 421, 787, 787, 820, 820, 940, 949, 1025, 1036], "L": [-35, 65, 71, 71, 73, 87, 104, 109, 130, 146, 166, 173, 177, 212, 218, 219, 247, 273, 300, 322, 322, 346, 352, 371, 397, 400, 405, 422, 796, 817, 858, 898, 904, 980, 1011, 1022]}, "dispersion_cm-1": {"(ζ, 0, 0)": {"ζ = 0": [-80, -80, 0, 0, 0, 45, 70, 70, 114, 124, 125, 131, 160, 160, 198, 214, 292, 292, 331, 335, 354, 354, 372, 385, 400, 400, 410, 417, 786, 786, 820, 912, 948, 962, 1007, 1024], "ζ = 1/4*": [-76, 31, 42, 58, 68, 73, 97, 102, 119, 124, 157, 162, 164, 169, 186, 220, 272, 294, 319, 328, 343, 350, 365, 380, 387, 395, 414, 426, 788, 814, 821, 909, 926, 988, 1006, 1019], "ζ = 1/2": [-76, 49, 49, 62, 82, 114, 116, 118, 128, 130, 173, 174, 178, 210, 213, 230, 246, 285, 300, 314, 323, 342, 366, 377, 380, 402, 414, 425, 791, 822, 845, 898, 916, 1002, 1007, 1012]}, "(ζ, ζ, 0)": {"ζ = 0": [-80, -80, 0, 0, 0, 45, 70, 70, 114, 124, 125, 131, 160, 160, 198, 214, 292, 292, 331, 335, 354, 354, 372, 385, 400, 400, 410, 417, 786, 786, 820, 912, 948, 962, 1007, 1024], "ζ = 1/3*": [42, 61, 61, 76, 76, 99, 116, 116, 156, 166, 166, 179, 188, 192, 192, 248, 248, 251, 316, 316, 317, 340, 364, 364, 390, 401, 401, 429, 815, 815, 844, 903, 903, 1004, 1008, 1008], "ζ = 1/2": [-76, 49, 49, 62, 82, 114, 116, 118, 128, 130, 173, 174, 178, 210, 213, 230, 246, 285, 300, 314, 323, 342, 366, 377, 380, 402, 414, 425, 791, 822, 845, 898, 916, 1002, 1007, 1012]}, "(0, 0, ζ)": {"ζ = 0": [-80, -80, 0, 0, 0, 45, 70, 70, 114, 114, 124, 137, 160, 160, 198, 214, 214, 322, 331, 331, 354, 354, 385, 393, 400, 400, 410, 410, 786, 786, 820, 820, 938, 948, 1024, 1024], "ζ = 1/4*": [-69, -69, 29, 29, 45, 53, 75, 75, 108, 108, 124, 133, 151, 151, 193, 220, 220, 321, 326, 326, 358, 358, 387, 391, 391, 394, 417, 417, 787, 787, 820, 820, 939, 948, 1024, 1030], "ζ = 1/2": [-52, -52, 45, 46, 46, 70, 70, 83, 109, 109, 115, 124, 137, 137, 193, 225, 225, 319, 322, 322, 362, 362, 385, 385, 392, 393, 421, 421, 787, 787, 820, 820, 940, 949, 1025, 1036]}}, "density_of_states": {"bin_width_cm-1": 100, "percent_of_modes": [15, 23, 10, 21, 7, 0, 0, 2, 8, 6, 6], "percent_imaginary": 2.4}, "mean_frequency_cm-1": null, "zero_point_energy_meV_per_atom": null, "vibrational_entropy_J_per_K_mol_atoms": null, "isochoric_heat_capacity_J_per_K_mol_atoms": null}, "structure": {"cell": {"a": 5.475, "c": 6.312}, "sites": [["Ag", "1a", 0, 0, 0], ["Fe", "1b", 0, 0, 0.5], ["Cr", "2d", "1/3", "2/3", 0.2261], ["O", "2d", "1/3", "2/3", 0.9751], ["O", "6i", 0.1667, 0.8333, 0.3087]], "relaxed_in": "r²SCAN+U (U = 2.5 eV on Fe and 1 eV on Cr)", "starting_structure": "a calculated one from the Alexandria database"}, "ground_state": {"method": "r²SCAN+U", "program": "our DFT code", "energy_above_hull_meV_per_atom": 27, "magnetic_order": "ferromagnetic", "kind_of_order_is_decided_in_this_method": false}, "notes_on_the_results": {"notes": ["There are imaginary modes at 4 of the 4 wavevectors that were calculated. The lowest calculated mode is 80i cm⁻¹ at Γ. It has 93% of its kinetic energy on O. O moves furthest. So the crystal would distort at 0 K, unless zero-point motion prevents it. Heat can make such a structure stable, which harmonic phonons can't show.", "The optical frequencies at Γ are without the shift of the longitudinal modes, which takes none above the highest.", "The sums over the modes don't count as values, since they need every mode to be real. With every imaginary mode, which is 2.4% of all, taken as a real one of the same size, the sums over the zone give a mean frequency of 373 cm⁻¹, a zero-point energy of 69.4 meV per atom, and at 298 K an entropy of 24.0 and a heat capacity of 18.7 J/(K·mol of atoms). The lowest gap in the spectrum runs from 433 to 786 cm⁻¹.", "The forces are those of its calculated ferromagnetic order at 0 K.", "The remaining notes are on the crystal's structure and ground state.", "The magnetic order is undecided, since the lowest states are too close to rank with confidence."]}, "run_times": {"this_property": ["Our DFT code, r²SCAN+U single point (12 atoms, 144 k-points, spin-polarised): 22 s on 4 vCPUs (AMD EPYC).", "Our DFT code, r²SCAN+U single point, 41 runs (spin-polarised): from 12 s (12 atoms, 144 k-points) to 40 s (24 atoms, 72 k-points) on 16 vCPUs (AMD EPYC), summing to 19 min.", "Our DFT code, PBEsol+U single point, 2 runs (12 atoms, spin-polarised): 9 s (72 k-points) and 15 s (288 k-points) on 4 vCPUs (AMD EPYC).", "Our DFT code, PBEsol+U relaxation (12 atoms, 135 k-points, spin-polarised, 7 steps): 9 s on 16 vCPUs (AMD EPYC).", "Our DFT code, PBEsol+U single point with band energies (12 atoms, 288 k-points, bands at 125 k-points, spin-polarised): 12 s on 16 vCPUs (AMD EPYC).", "Our DFT code, PBEsol+U single point with band energies (12 atoms, 288 k-points, bands at 4 k-points, spin-polarised): 16 s on 4 vCPUs (AMD EPYC).", "Our DFT code, PBEsol+U DFPT permittivity and Born charges with their ground state (12 atoms, 288 k-points, further k-points of its own for the field's response, spin-polarised): 35 s on 16 vCPUs (AMD EPYC).", "phonopy, phonon spectrum and thermal properties from given force constants (12 atoms): 4 s on 4 vCPUs (AMD EPYC).", "phonopy, phonon density of states from given force constants (12 atoms): 2 s on 4 vCPUs (AMD EPYC).", "phonopy, phonon dispersion from given force constants (12 atoms): 2 s on 4 vCPUs (AMD EPYC).", "Together these used 5.3 vCPU-hours."]}}